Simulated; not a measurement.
{"formula": "ZrTiCo2", "space_group": "Fm-3m", "property": "optical response and colour of a metal", "method": {"name": "r²SCAN", "program": "dft", "known_error": "In our tests on 21 metals, its reflectance near 633 nm missed the measured one by 4 percentage points in the median, but by 19 to 28 in copper, TiN and AuAl₂, and in an earlier test by 38 in VN."}, "notes": ["The spectrum is that of independent particles, without local fields or spin–orbit coupling. The free electrons' damping isn't calculated, but taken as 0.1 eV. The transitions between bands are smeared by 0.1 eV, and their lifetimes, which would smooth peaks and dips, are left out.", "A reflectance is a flat surface's at normal incidence, and the colour is that of its mirror reflection in daylight. They and ε are means over polarisations. The film is free-standing and has that mean ε, and the sunlight is AM1.5G. The sphere is far smaller than the wavelength, and a value for a range is a mean over photon energy.", "These are the figures of the magnetic order that is given, and can change much with that order. The plasma energy and colour can be far off if the moments are false.", "The lowest plasmon is taken as the first energy at which ε₁ rises through zero with an ε₂ under 2, or under 5 if that zero is sharp. The strongest peak of energy loss can lie far higher. Over 8 eV ε₁ often grazes zero, so the plasmon can be many eV wide, and another zero could have counted. Its energy hasn't been tested against measurement.", "The remaining notes are on the crystal's structure and ground state.", "r²SCAN puts the magnetic metals Cr, Fe and Co too low in energy beside many of their compounds, so one that has been made can seem unstable, most of all where that element is among its competing phases.", "r²SCAN can give a metal moments that are too large, or that the real one lacks, and can choose the wrong order."], "values": {"unscreened_plasma_energy_of_free_electrons_eV": 4.6, "lowest_plasmon_eV": 15.31, "interband_onset_eV": null, "reflectance_percent": {"450 nm": 51, "550 nm": 47, "633 nm": 48, "650 nm": 48}, "permittivity_at_633_nm": {"ε1": 9.3, "ε2": 19}, "interband_ε2": {"0.5 eV": 24, "0.75 eV": 22, "1 eV": 16, "1.25 eV": 13, "1.5 eV": 16, "2 eV": 19, "3 eV": 19, "5 eV": 11}, "colour_CIELAB": {"L*": 75, "a*": 2, "b*": -3, "C*": 3}, "sunlight_absorbed_by_an_opaque_piece_percent": 48, "daylight_through_a_10_nm_film_percent": 23, "absorption_of_a_small_sphere_in_water_um2_per_um3": {"400 to 700 nm": 10, "700 to 1350 nm": 6.6}, "mean_interband_ε2_from_800_to_2500_nm": 17}, "structure": {"cell": {"a": 6.214}, "sites": [["Zr", "4a", 0, 0, 0], ["Ti", "4b", 0.5, 0.5, 0.5], ["Co", "8c", 0.25, 0.25, 0.25]], "relaxed_in": "r²SCAN", "starting_structure": "a calculated one from the Alexandria database"}, "ground_state": {"method": "r²SCAN", "program": "dft", "energy_above_hull_meV_per_atom": 40, "magnetic_order": "ferromagnetic"}, "notes_on_the_results": {"notes": ["The mean ε₁ first rises through zero at 1.15 eV, but with an ε₂ of 13 that is too damped to count as a plasmon. The lowest zero that is sharp, or has little loss, is the plasmon at 15.31 eV.", "Up to 8 eV, the mean ε₂ of the transitions between bands has local peaks of 22 at 2.6 eV and 3.5 at 7.6 eV. It is already over 1 at 0.3 eV, the lowest energy that is looked at, so no onset is given. A clear window, in which it stays under 1 just above the plasmon, is looked for only where the plasmon lies under 5 eV.", "Between 0.5 and 5 eV, a small sphere of it in water absorbs with its most prominent peak at 1.13 eV, where its cross-section for each volume is 8.7 μm² per μm³ and ε is −1.2 + 14i. By 5 eV that cross-section has risen further, to 46. The sphere's plasmon needs ε₁ near −3.5 and a small ε₂.", "The remaining notes are on the crystal's structure and ground state.", "The crystal's relaxation began in space group Pmmn with 8 atoms in the primitive cell, and ended within 0.03 Å of the higher symmetry of space group Fm-3m."]}, "run_times": {"this_property": ["r²SCAN single point with independent-particle optics (4 atoms, 15×15×15 k-mesh, 71 bands, k·p interpolation between the k-points, spin-polarised): 57 s on 16 vCPUs (Intel Xeon)."]}}